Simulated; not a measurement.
{"material": "amorphous SiO₂/largely crystalline HfO₂ with an oxide layer of 75% Sc and 25% Al", "family": "dipole layers between amorphous silica and largely crystalline hafnia", "design": {"dopant": "Sc", "codopant": "Al", "share": 25}, "added_cations_1e14_per_cm2": {"Al": 1.81, "Sc": 5.44}, "method": "Learned potentials made this structure. NEP89 quenched the two films, and PET-MAD relaxed them, and then, with every mass set to 25 u, melted the middle of the stack at 5000 K, held it at 3200 K for 4.5 ps, cooled it to 1400 K in 9 ps and then to 100 K, and relaxed it. r²SCAN at 500 eV (PAW, Γ point, dipole correction) then relaxed it for up to 12 steps, towards 0.12 eV/Å. Atoms tagged 0 stayed where the potentials put them, and those tagged 2 moved as one body. The undoped stacks' and crystalline oxides' values were calculated beforehand in the DFT code, with the same PAW files. A threshold shift is the vacuum step of a blank, which is the same stack with a layer of HfO₂, less this stack's.", "check_against_measurements": "This method missed its check: for six elements, differences between mean shifts were 0.32 V off, where 0.25 was allowed and predicting no change gives 0.44. That supports a large change's direction, and not its size. The other quantities are unchecked. Measured with Al alone, in other stacks: +40 mV for each 10¹⁴/cm² (Suarez-Segovia et al., IEEE Electron Device Letters), and +0.12 V for 0.56 nm of its oxide (Zheng et al., IEEE Transactions on Electron Devices, 2022). Measured with Sc alone, in other stacks: −0.05 V for a whole film of its oxide, with fixed charge taken out (Adachi et al., ECS Transactions 11(4), 157, 2007).", "limits": "There is no silicon channel, gate metal or fixed charge, and the layer was put at the interface by hand. The potentials have no explicit long-range electrostatics. PET-MAD's energies favour large dipoles more than r²SCAN's do, so it probably exaggerates differences between layers. The slab's free faces can set its gap. The melt's height is fixed by an assumed volume for each oxide, which the added thickness mostly repeats.", "note": "This is one small glass. Its step scatters from glass to glass by 0.6 to 1.2 V, depending on the layer, so only the mean of many is a prediction. A state's shares are as the DFT code divides it among the atoms, and another division would give other shares.", "zero_of_the_shifts": "The blank only adds HfO₂ to HfO₂, which should shift nothing, yet its vacuum step lies 0.26 ± 0.05 V from that of the stack with no layer, for an unknown cause. So the zero of these shifts is unsure by about that much, and those from the blank were mostly more negative than the measured ones. This layer's mean shift is negative from the blank and positive from the stack with no layer, so the calculation doesn't show which way it moves a threshold.", "threshold_shift_of_all_cells_V": {"mean": -0.063, "standard_error": 0.067, "cells": 127, "mean_from_the_stack_with_no_layer": 0.198}, "r2SCAN": {"vacuum_step_hafnia_less_silica_eV": -1.309, "slab_gap_eV": 4.112, "highest_filled_state_shares": {"O": 0.95, "Si": 0.0, "Hf": 0.05, "Sc": 0.0, "Al": 0.0}, "lowest_empty_state_shares": {"O": 0.28, "Si": 0.01, "Hf": 0.17, "Sc": 0.54, "Al": 0.0}, "threshold_shift_V": 0.561, "largest_force_left_eV_per_angstrom": 0.092, "dopants": {"Al": {"effective_coordination_number": 3.96, "oxygen_bond_angstrom": 1.788, "share_of_its_oxygens_on_Si": 0.0, "share_of_its_oxygens_on_Hf": 1.0}, "Sc": {"effective_coordination_number": 4.96, "oxygen_bond_angstrom": 2.088, "share_of_its_oxygens_on_Si": 0.28, "share_of_its_oxygens_on_Hf": 0.8}}, "Si_O_Si_bridges": 44, "oxygens_on_one_Si": 8, "O_O_bonds": 0}, "structure_from_the_learned_potentials": {"cell_angstrom": [10.5, 10.5, 28.0], "elements": "O Si Si O Si Si O O O O O O O O Si Si O Si O O Si O Si O O O O O O O O O Si Si Si Si O Si O O O O O O O O O Si Si Si O O Si O Si Si Si O O Si O Si O O O O O O O O Si O O O O Hf O Hf Hf O O Hf O O Hf O O O O O O O O O Hf O O O O Hf Hf O Hf Hf Hf O O Hf O Hf O O Hf Hf Hf O Hf O Hf Hf O Hf O O O O O O O O O O O O Hf O O Hf O O Hf Hf O O Sc Sc Sc O O O O Sc Sc O O O Sc O Al Al O O O O", "tags": "00111101010010011110101010000111100000111001111110000100010111100000100121211221211121122222111212121221122221222221121211111112212111122221121211111111111111111111", "positions_angstrom": [[3.792, 8.636, 7.422], [7.759, 6.128, 5.689], [9.837, 1.292, 9.316], [4.133, 1.39, 11.953], [0.146, 8.682, 8.735], [2.073, 9.354, 10.744], [2.529, 9.743, 5.493], [3.735, 5.279, 9.539], [0.84, 8.974, 7.296], [9.635, 7.4, 8.722], [9.82, 1.981, 7.824], [0.315, 0.647, 5.804], [1.292, 8.301, 9.809], [5.934, 2.507, 5.398], [5.158, 8.145, 8.163], [7.475, 0.259, 10.987], [7.376, 4.216, 11.868], [3.18, 1.135, 8.841], [4.495, 3.972, 11.611], [5.305, 6.587, 7.781], [0.48, 2.804, 11.839], [7.894, 6.068, 7.3], [4.752, 5.333, 10.771], [7.062, 10.428, 5.353], [6.584, 2.992, 9.53], [6.581, 5.103, 5.241], [7.075, 1.338, 7.551], [5.059, 8.904, 5.115], [7.426, 7.683, 5.28], [5.07, 8.293, 9.792], [5.528, 9.0, 12.497], [6.199, 0.438, 9.975], [7.304, 4.291, 10.235], [0.003, 4.905, 5.828], [1.467, 10.311, 6.577], [2.9, 5.617, 5.622], [6.392, 8.9, 7.42], [5.436, 4.038, 5.706], [4.69, 6.571, 11.796], [3.138, 8.571, 11.639], [8.527, 1.283, 10.257], [0.161, 3.307, 5.674], [8.515, 2.015, 5.502], [6.188, 5.455, 10.039], [0.305, 1.636, 13.026], [0.266, 2.256, 10.329], [3.081, 2.488, 9.757], [0.421, 10.469, 13.154], [6.113, 1.582, 8.818], [7.073, 1.446, 5.932], [10.377, 5.223, 7.427], [4.625, 1.343, 8.13], [3.629, 8.592, 5.786], [8.66, 4.864, 9.493], [6.535, 8.962, 5.782], [9.963, 1.967, 6.204], [4.356, 5.309, 8.046], [2.102, 3.07, 12.081], [9.2, 5.596, 5.107], [3.504, 2.686, 11.313], [2.907, 10.413, 9.858], [4.687, 8.185, 11.391], [10.148, 10.2, 9.144], [1.372, 5.433, 5.154], [4.016, 4.548, 5.035], [2.956, 5.472, 7.247], [5.168, 4.098, 7.321], [2.117, 0.875, 7.651], [10.373, 4.052, 12.655], [3.246, 7.139, 5.214], [9.157, 5.873, 8.279], [7.108, 0.912, 12.474], [4.37, 7.373, 22.965], [4.642, 6.027, 18.586], [0.872, 10.188, 22.92], [2.638, 10.352, 18.836], [3.575, 1.022, 17.405], [0.872, 3.568, 21.43], [4.372, 8.819, 21.443], [0.855, 3.96, 18.976], [6.124, 4.983, 20.949], [2.832, 4.812, 18.67], [7.882, 3.746, 19.386], [7.511, 6.041, 18.334], [4.371, 3.567, 21.433], [7.174, 9.445, 14.632], [3.344, 4.194, 16.774], [6.124, 10.232, 20.959], [0.871, 4.933, 22.905], [7.869, 10.187, 22.92], [7.874, 4.934, 22.906], [2.622, 4.981, 20.949], [6.485, 3.612, 16.947], [0.152, 6.77, 15.64], [0.684, 7.814, 17.216], [7.869, 2.129, 22.961], [9.408, 10.021, 13.481], [7.869, 7.374, 22.964], [4.101, 8.947, 19.201], [6.121, 6.229, 22.535], [6.597, 4.95, 13.584], [4.37, 2.127, 22.964], [0.872, 8.821, 21.446], [10.141, 5.564, 14.152], [4.125, 7.672, 17.632], [2.622, 2.453, 21.148], [9.622, 7.706, 21.154], [7.872, 8.82, 21.444], [9.62, 10.233, 20.964], [6.141, 4.593, 18.778], [6.121, 7.706, 21.152], [2.621, 10.234, 20.961], [9.621, 6.228, 22.535], [9.62, 0.986, 22.544], [2.621, 6.229, 22.535], [0.994, 1.071, 18.77], [9.34, 5.116, 18.866], [0.872, 2.129, 22.96], [7.928, 0.76, 14.37], [6.121, 0.982, 22.542], [2.401, 9.154, 17.062], [9.674, 10.232, 18.872], [9.416, 6.922, 13.069], [4.374, 3.612, 19.302], [9.473, 4.117, 17.108], [8.021, 9.059, 19.292], [8.839, 2.071, 15.522], [9.62, 2.454, 21.15], [4.376, 10.185, 22.917], [8.218, 4.68, 14.754], [4.372, 4.933, 22.906], [9.879, 6.91, 18.389], [2.231, 6.603, 17.956], [0.932, 9.06, 19.246], [2.746, 0.242, 15.695], [9.622, 4.981, 20.948], [6.12, 2.454, 21.149], [7.87, 3.568, 21.431], [2.622, 7.707, 21.153], [3.922, 6.947, 15.626], [0.124, 2.409, 17.548], [2.621, 0.984, 22.543], [6.143, 1.677, 14.802], [0.872, 7.374, 22.964], [1.744, 2.876, 14.302], [7.902, 7.943, 17.735], [5.514, 8.209, 14.865], [5.984, 8.105, 16.882], [1.832, 4.854, 14.543], [7.987, 9.26, 11.193], [4.904, 4.462, 14.616], [4.813, 2.742, 15.985], [5.095, 0.518, 13.364], [4.286, 9.827, 14.838], [0.977, 10.033, 11.714], [6.667, 6.855, 13.764], [8.058, 8.377, 12.963], [9.05, 1.409, 18.094], [3.405, 5.293, 15.325], [8.094, 3.517, 16.155], [9.597, 9.152, 17.132], [1.187, 1.9, 15.953], [1.404, 10.112, 14.344], [3.459, 1.91, 14.635]]}, "structure_after_r2SCAN": {"cell_angstrom": [10.5, 10.5, 28.0], "elements": "O Si Si O Si Si O O O O O O O O Si Si O Si O O Si O Si O O O O O O O O O Si Si Si Si O Si O O O O O O O O O Si Si Si O O Si O Si Si Si O O Si O Si O O O O O O O O Si O O O O Hf O Hf Hf O O Hf O O Hf O O O O O O O O O Hf O O O O Hf Hf O Hf Hf Hf O O Hf O Hf O O Hf Hf Hf O Hf O Hf Hf O Hf O O O O O O O O O O O O Hf O O Hf O O Hf Hf O O Sc Sc Sc O O O O Sc Sc O O O Sc O Al Al O O O O", "tags": "00111101010010011110101010000111100000111001111110000100010111100000100121211221211121122222111212121221122221222221121211111112212111122221121211111111111111111111", "positions_angstrom": [[3.792, 8.636, 7.422], [7.759, 6.128, 5.689], [9.874, 1.252, 9.29], [4.333, 1.322, 11.776], [0.164, 8.653, 8.731], [2.144, 9.334, 10.667], [2.529, 9.743, 5.493], [3.802, 5.247, 9.548], [0.84, 8.974, 7.296], [9.641, 7.386, 8.737], [9.82, 1.981, 7.824], [0.315, 0.647, 5.804], [1.351, 8.261, 9.765], [5.934, 2.507, 5.398], [5.158, 8.145, 8.163], [7.557, 0.171, 10.907], [7.532, 3.967, 11.803], [3.188, 1.136, 8.816], [4.551, 3.928, 11.601], [5.305, 6.587, 7.781], [0.608, 2.681, 11.771], [7.894, 6.068, 7.3], [4.791, 5.309, 10.8], [7.062, 10.428, 5.353], [6.54, 2.985, 9.491], [6.581, 5.103, 5.241], [7.075, 1.338, 7.551], [5.059, 8.904, 5.115], [7.426, 7.683, 5.28], [5.075, 8.269, 9.779], [5.654, 8.894, 12.416], [6.268, 0.379, 9.921], [7.344, 4.221, 10.209], [0.003, 4.905, 5.828], [1.467, 10.311, 6.577], [2.9, 5.617, 5.622], [6.392, 8.9, 7.42], [5.436, 4.038, 5.706], [4.585, 6.553, 11.784], [3.19, 8.629, 11.643], [8.573, 1.277, 10.242], [0.161, 3.307, 5.674], [8.515, 2.015, 5.502], [6.277, 5.457, 10.187], [0.42, 1.561, 13.003], [0.381, 2.138, 10.27], [3.107, 2.495, 9.715], [0.544, 10.394, 13.049], [6.113, 1.554, 8.81], [7.073, 1.446, 5.932], [10.377, 5.223, 7.427], [4.625, 1.343, 8.13], [3.629, 8.592, 5.786], [8.671, 4.83, 9.457], [6.535, 8.962, 5.782], [9.963, 1.967, 6.204], [4.356, 5.309, 8.046], [2.23, 2.888, 12.051], [9.2, 5.596, 5.107], [3.627, 2.623, 11.246], [2.987, 10.372, 9.782], [4.706, 8.142, 11.367], [10.149, 10.161, 9.119], [1.372, 5.433, 5.154], [4.016, 4.548, 5.035], [2.956, 5.472, 7.247], [5.168, 4.098, 7.321], [2.117, 0.875, 7.651], [10.497, 3.99, 12.435], [3.246, 7.139, 5.214], [9.157, 5.873, 8.279], [7.207, 0.742, 12.427], [4.741, 7.059, 22.73], [4.981, 5.75, 18.385], [1.243, 9.873, 22.686], [2.994, 10.077, 18.632], [3.901, 0.803, 17.181], [1.243, 3.253, 21.196], [4.743, 8.505, 21.208], [1.206, 3.675, 18.794], [6.495, 4.668, 20.714], [3.178, 4.545, 18.469], [8.244, 3.473, 19.153], [7.874, 5.768, 18.081], [4.742, 3.252, 21.198], [7.452, 9.111, 14.514], [3.586, 3.908, 16.566], [6.495, 9.918, 20.724], [1.242, 4.618, 22.67], [8.24, 9.872, 22.685], [8.245, 4.62, 22.671], [2.993, 4.667, 20.715], [6.789, 3.364, 16.747], [0.469, 6.551, 15.454], [1.038, 7.543, 17.029], [8.24, 1.815, 22.726], [9.554, 9.877, 13.319], [8.24, 7.059, 22.729], [4.462, 8.684, 18.978], [6.492, 5.915, 22.3], [6.853, 4.732, 13.512], [4.741, 1.813, 22.729], [1.243, 8.506, 21.211], [10.394, 5.419, 13.947], [4.473, 7.392, 17.429], [2.993, 2.138, 20.913], [9.993, 7.392, 20.919], [8.242, 8.506, 21.209], [9.991, 9.918, 20.729], [6.503, 4.337, 18.567], [6.492, 7.392, 20.918], [2.992, 9.919, 20.726], [9.992, 5.913, 22.301], [9.991, 0.671, 22.31], [2.992, 5.914, 22.3], [1.34, 0.779, 18.591], [9.689, 4.861, 18.652], [1.242, 1.815, 22.725], [8.065, 0.498, 14.293], [6.492, 0.667, 22.307], [2.733, 8.904, 16.867], [10.021, 9.937, 18.649], [9.656, 6.8, 12.91], [4.739, 3.32, 19.05], [9.828, 3.848, 16.911], [8.381, 8.748, 19.055], [9.032, 1.855, 15.308], [9.992, 2.14, 20.915], [4.746, 9.871, 22.682], [8.513, 4.549, 14.644], [4.744, 4.618, 22.671], [10.231, 6.648, 18.182], [2.576, 6.322, 17.747], [1.297, 8.77, 19.025], [2.958, -0.021, 15.512], [9.993, 4.667, 20.713], [6.491, 2.139, 20.914], [8.241, 3.254, 21.196], [2.993, 7.393, 20.918], [4.204, 6.689, 15.434], [0.45, 2.143, 17.424], [2.992, 0.669, 22.308], [6.293, 1.324, 14.791], [1.242, 7.059, 22.73], [2.024, 2.666, 14.215], [8.24, 7.677, 17.464], [5.735, 7.985, 14.631], [6.297, 7.808, 16.657], [2.109, 4.63, 14.369], [8.095, 9.175, 11.036], [5.18, 4.198, 14.478], [5.038, 2.395, 15.988], [5.202, 0.411, 13.25], [4.484, 9.583, 14.669], [1.042, 10.073, 11.566], [6.853, 6.639, 13.479], [8.261, 8.198, 12.763], [9.378, 1.117, 17.897], [3.697, 5.034, 15.134], [8.41, 3.318, 15.983], [9.954, 8.89, 16.91], [1.459, 1.634, 15.821], [1.578, 9.948, 14.164], [3.717, 1.647, 14.474]]}, "run_times": ["melt and quench of 2 cells with the learned potential PET-MAD, 64 runs (164 atoms): 2,057 to 5,938 s each on 4 vCPUs (AMD EPYC, Intel Xeon).", "r²SCAN relaxation, 128 runs (164 atoms): 103 to 852 s each on 16 vCPUs (AMD EPYC, Intel Xeon).", "HSE06 single point, 4 runs (164 atoms): 403 to 654 s each on 16 vCPUs (AMD EPYC)."]}